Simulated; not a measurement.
{"formula": "Ba4AmO5", "space_group": "I4", "property": "electric field gradients and quadrupole couplings", "method": {"name": "r²SCAN", "program": "dft", "known_error": "In our tests on 74 crystals, none a known magnet or with a U, 83 quadrupole couplings lay typically 10% from the measured ones, but small ones can be far off, and in four salts with nearly degenerate d orbitals Fe's Mössbauer splittings were mostly 1.6 to 3 times too large."}, "notes": ["The gradients are for atoms at rest. Vzz is the tensor's principal value of largest size. A coupling is the size of eQVzz/h, for the isotope's tabulated quadrupole moment Q (Stone, IAEA, INDC(NDS)-0833, 2021). A site's number counts its element's sites in the structure's order.", "Spin–orbit coupling is left out, which can move the gradients at and beside Am. In our tests it moved some heavy elements' by next to nothing, and Bi's in Bi₂Se₃ by over half.", "The gradients are those of the magnetic state, whose order, uneven filling of the orbitals or slight distortion can give a site a gradient or an asymmetry that the structure's symmetry forbids. Where it makes a site's atoms differ, the largest is given. An NQR line leaves out the hyperfine field of that order, which would split it.", "The remaining notes are on the crystal's structure and ground state.", "Nearly all the compounds of Am from which the hull is built are copies of like elements' compounds, so a missing competing phase is likelier than usual.", "A partly filled 5f shell has several states in r²SCAN, and a calculation can end in one that is up to 0.1 eV per atom above the lowest, with another gap and another ranking of the magnetic orders. In our tests, r²SCAN's volumes for metals with moments on americium ran from 4 to 15% too large. In our tests against measurement, r²SCAN bound trivalent americium too weakly, by about 0.8 eV for each Am atom, and tetravalent by 0.4. So it can make americium divalent where it really isn't.", "The ground state's moments on americium are the spins alone, without the orbital moments that spin–orbit coupling brings. In trivalent americium, the usual kind, the orbital moment cancels the spin, so americium may really have no moment.", "DFT can miss strong correlation in the 5f bands of americium, so the real states at the Fermi level may be quite different.", "Without a U, r²SCAN can turn an insulating oxide or halide with moments into a metal.", "r²SCAN can give a metal moments that are too large, or that the real one lacks, and can choose the wrong order."], "caution": "Some of these results are doubtful; see the notes after them.", "values": {"sites": {"Ba": {"Vzz_1e21_V_per_m2": -5.89, "asymmetry": 0.75, "isotope": "137Ba", "quadrupole_coupling_size_MHz": 33.6, "highest_NQR_line_MHz": 18.3}, "Am": {"Vzz_1e21_V_per_m2": null}, "O1": {"Vzz_1e21_V_per_m2": 0.83, "asymmetry": 0.0, "Vzz_axis": "along c (towards a neighbouring Am)", "isotope": "17O", "quadrupole_coupling_size_MHz": 0.513, "highest_NQR_line_MHz": 0.154}, "O2": {"Vzz_1e21_V_per_m2": 1.22, "asymmetry": 0.8, "Vzz_axis": "at 19° to its shortest bond (to Am)", "isotope": "17O", "quadrupole_coupling_size_MHz": 0.755, "highest_NQR_line_MHz": 0.206}}}, "structure": {"cell": {"a": 8.547, "c": 5.565}, "sites": [["Ba", "8c", 0.1023, 0.2982, 0], ["Am", "2a", 0, 0, 0.483], ["O", "2a", 0, 0, 0.0785], ["O", "8c", 0.0923, 0.2805, 0.5137]], "relaxed_in": "r²SCAN", "starting_structure": "a guess, made by putting other elements into another crystal's structure, with its cell estimated from like compounds, by learned potentials and a fit to DFT's volumes"}, "ground_state": {"method": "r²SCAN", "program": "dft", "energy_above_hull_meV_per_atom": 22, "magnetic_order": "antiferromagnetic"}, "notes_on_the_results": {"notes": ["In 10²¹ V/m², Vzz comes out as +32.8 (asymmetry 0.00) at Am. That isn't given as a value, since the f shell may be partly filled, and this calculation can't be relied on for which of its orbitals are filled.", "By Löwdin's projections, O1's p orbital along the axis of Vzz holds 1.63 electrons, and the two across it 1.65 each on average; O2's p orbital along the axis of Vzz holds 1.64 electrons, and the two across it 1.66 each on average. These counts move charge from anions to cations, so they compare only between sites with like neighbours, and to about 0.03 electron. In our tests an imbalance of under 0.2 electron followed the gradient poorly.", "At Ba, a coarser mesh of k-points may change the gradient by up to a quarter, or by 0.04 × 10²¹ V/m² where it is small."]}, "run_times": {"this_property": ["r²SCAN single point with electric field gradients, 2 runs (20 atoms, spin-polarised): 83 s (216 k-points) and 1.8 min (448 k-points) on 16 vCPUs (Intel Xeon).", "r²SCAN single point (20 atoms, 250 k-points, spin-polarised): 3.1 min on 16 vCPUs (Intel Xeon).", "Together these used 1.7 vCPU-hours."]}}